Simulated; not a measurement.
{"formula": "SrZn2AsN", "space_group": "Cmcm", "property": "refractive index and optical absorption", "method": {"name": "r²SCAN by independent particles, moved to HSE06's gap, without excitons, local fields, phonons or spin–orbit coupling", "program": "dft", "known_error": "In our tests on 54 crystals with direct gaps over 1.2 eV, it missed the refractive index measured below the gap by 3% on average, while Abbe numbers were about a quarter too high, and absorption near the edge was often only half the measured."}, "caution": "Some of these results are doubtful; see the notes after them.", "structure": {"cell": {"a": 3.914, "b": 12.278, "c": 7.298}, "sites": [["Sr", "4c", 0, 0.4609, 0.25], ["Zn", "8f", 0, 0.1503, 0.0591], ["As", "4c", 0, 0.7319, 0.25], ["N", "4a", 0, 0, 0]], "relaxed_in": "r²SCAN", "starting_structure": "a calculated one from the Alexandria database"}, "values": {"refractive_index_at_long_wavelengths": 3.53, "electronic_permittivity": 12.5, "refractive_index_at_589_nm": 3.71, "refractive_index_at_589_nm_by_polarisation": {"along a": 3.67, "along b": 3.59, "along c": 4.02}, "birefringence_at_long_wavelengths": 0.683, "birefringence_at_589_nm": 0.43, "abbe_number": null, "onset_of_direct_absorption_at_1_per_μm_eV": 0.84, "onset_above_band_gap_eV": 0.16, "onset_of_direct_absorption_at_10_per_μm_eV": 1.51, "direct_absorption_at_589_nm_per_μm": 30, "efficiency_of_an_ideal_solar_cell_0.5_μm_thick_by_direct_absorption_percent": 19.7}, "ground_state": {"method": "r²SCAN", "program": "dft", "energy_above_hull_meV_per_atom": 48, "magnetic_order": "none"}, "notes_on_the_results": {"notes": ["Every transition is moved up by 0.39 eV, which makes the least direct gap 0.73 eV, as in HSE06. The band gap in HSE06 is 0.68 eV, and without phonons nothing is absorbed between the two.", "The transition across r²SCAN's least direct gap, at Γ, is allowed: its Kane energy 2|p|²/m is 3.81 eV, as a mean over polarisations (11 along a, 0.00 along b and 0.00 along c).", "Some polarisation reaches 1 per μm at 0.74 eV, and at 1.44 eV all of them do, a spread of 0.70 eV. By axis, it is first reached at 0.74 eV along a, 1.44 eV along b and 0.95 eV along c.", "Up to 8 eV, the mean ε₂, smoothed by 0.1 eV, has peaks of 10 at 2.1 eV and 14 at 4.6 eV.", "Light of 589 nm lies above the direct gap, so the index there is the real part of a complex one, which we haven't tested and which can change fast with the wavelength. The mean index doesn't rise from 656 nm to 486, where it is 3.99 and 3.33, so it has no Abbe number.", "Sunlight (AM1.5G) offers 61.1 mA/cm² above the band gap of 0.68 eV, of which a film 500 nm thick on a mirror, with no reflection at its front, absorbs 53.4 by direct transitions. With only the radiative loss of a perfect absorber with that gap, a film's efficiency would be 19.7%. That is as uncertain as the absorption near the edge.", "The shift exceeds the gap that it corrects, so the strength of the absorption near the edge is uncertain.", "The onsets share the error of HSE06's gap. In our tests on 27 semiconductors to which it gave under 1 eV, HSE06 missed the measured gap by 0.2 eV on average.", "The remaining notes are on the crystal's structure and ground state.", "In r²SCAN, a gap as narrow as this crystal's is often half the real one, or less."]}, "run_times": {"this_property": ["HSE06 single point with band energies, 2 runs (10 atoms, 96 k-points): 21 s (bands at 5 k-points) and 24 s (bands at 4 k-points) on 16 vCPUs (AMD EPYC).", "r²SCAN single point with independent-particle optics (10 atoms, 225 k-points, 100 bands, k·p interpolation between the k-points): 60 s on 4 vCPUs (AMD EPYC).", "r²SCAN single point with independent-particle optics (10 atoms, 225 k-points, 1 k-point for the optics, 23 empty bands): 19 s on 4 vCPUs (AMD EPYC).", "Together these used 17 vCPU-minutes."]}}